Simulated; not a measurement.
{"formula": "CeBiNpN2", "space_group": "I4mm", "property": "Bader charges", "method": {"name": "r²SCAN, with Bader's analysis of the density", "program": "our DFT code", "known_error": "In our tests on over 100 crystals, our DFT code's and VASP's mean charges of an element differed by 0.01 e in the median, and by about 0.3 e at most, in perchlorates, where our DFT code's match a calculation with all the electrons."}, "notes": ["A Bader charge is not an oxidation state: in a salt it's usually smaller, and in an alloy it also counts how the atoms share the space.", "Our own script averages the atoms' charges, and gives any maximum of the density on a bond between two like atoms of a non-metal or metalloid to those atoms.", "Electrons between the atoms, as in an electride, count as an atom's unless the density has a maximum there.", "The values leave out spin–orbit coupling.", "The remaining notes are on the crystal's structure and ground state.", "r²SCAN leaves the 4f electron of trivalent Ce at the Fermi level, which can make an insulator a metal. A partly filled 4f shell has several states in r²SCAN, and a calculation can end in one that is up to 0.1 eV per atom above the lowest.", "A partly filled 5f shell has several states in r²SCAN, and a calculation can end in one that is up to 0.1 eV per atom above the lowest, with another gap and another ranking of the magnetic orders. In our tests, r²SCAN's volumes for metals with moments on uranium, plutonium or americium ran from 6% too small to 15% too large.", "The ground state's moments on neptunium are the spins alone, without the orbital moments that spin–orbit coupling brings. The real moments on neptunium, and their order, may be quite different, and in many such metals they vanish.", "DFT can miss strong correlation in the 5f bands of neptunium, so the real states at the Fermi level may be quite different.", "r²SCAN can give a metal moments that are too large, or that the real one lacks, and can choose the wrong order."], "values": {"mean_charges_e": {"Ce": 1.89, "Bi": -0.95, "Np": 2.02, "N": -1.48}, "mean_basin_volumes_Å3": {"Ce": 19.2, "Bi": 41.5, "Np": 19.7, "N": 12.8}}, "structure": {"cell": {"a": 3.939, "c": 13.669}, "sites": [["Ce", "2a", 0, 0, 0], ["Bi", "2a", 0, 0, 0.3309], ["Np", "2a", 0, 0, 0.6617], ["N", "4b", 0, 0.5, 0.0862]], "relaxed_in": "r²SCAN", "starting_structure": "a calculated one from the Alexandria database"}, "ground_state": {"method": "r²SCAN", "program": "our DFT code", "energy_above_hull_meV_per_atom": 8, "magnetic_order": "ferromagnetic"}, "run_times": {"this_property": ["Our DFT code, r²SCAN single point with Bader charges (5 atoms, 972 k-points, spin-polarised): 4.7 min on 4 vCPUs (Intel Xeon)."]}}